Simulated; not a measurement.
{"title": "A matched pair for the selective deposition of Mo: MoF₆, with no inhibitor, on NH-covered TiN and on Si₃N₄", "precursor": "MoF₆ [molybdenum hexafluoride]", "co-reactant": "H₂ [hydrogen]", "series": ["Selective deposition: MoF₆ [molybdenum hexafluoride], with no inhibitor, on two surfaces. The first is each member in turn, and the second is amorphous Si₃N₄ with 4.3 NH₂ and 4.3 NH per nm²"], "method": "Plane-wave PAW DFT, on periodic slabs. Learned potentials quenched any glass and proposed the poses and paths, and r²SCAN+rVV10 refined the lowest, so it gives the structures, bond lengths and charges. The other functionals' energies are single points on those structures, with hybrids only where the slab has a gap. A lower pose or path may exist, and only a few sorts of first reaction were searched.", "known_errors": "Such calculations failed our test of whether they predict a measured selectivity. A kinetic rule, which we fixed beforehand, turned their energies into a call of growth on one surface, on the other, or with no selectivity. It was right for 22 of 50 published cases (44%), where always saying “no selectivity” is right for 25. Of the 25 selective cases it got 6 and had 3 backwards, and it called 9 of the other 25 selective. Where all the functionals agreed it was right for 19 of 38. On 24 further cases it got 11, as does that same guess. This tests the slabs, the energies and that rule together, and says nothing of any one energy's accuracy. The simpler comparisons of rates that are given here weren't tested themselves, and neither they nor the methods' agreement should be read as a forecast of whether or where a film grows. Each surface is one small, ideal patch, which is taken to stay as it is. A rate is that of the most reactive site that was found, however scarce, so a face with few such sites can seem as reactive as one with many. Steps, grain boundaries, dirt, later reactions, the precursor's decomposition in the gas and the growth of nuclei are left out, so a ratio of first steps' rates isn't a film's selectivity. This method's transition states missed our check against measurements: r²SCAN+rVV10 put 18 of 19, mostly of small molecules on silicon and metals, lower against the gas than experiments do, and was off by 0.38 eV on average (76% of their mean size, or 3.7 decades in a rate at 250 °C), and rev-vdW-DF2 by 0.30 eV (59%). A second check judged r²SCAN+rVV10's mean errors by pass marks that we fixed beforehand. Its measurements are mostly of small molecules, and its desorptions mostly of weakly bound ones, near 200 K. The 55 free-energy barriers to desorption from metals were 22% off, mostly too high, which passes, but is no better than guessing one value for all (rev-vdW-DF2 was 30% off, mostly too low, and misses). Without Au and Ag r²SCAN+rVV10's error is 32%, which would miss. The 31 on bare oxides and graphite were 18% off, which passes (rev-vdW-DF2 was 29% off, and misses). The 20 prefactors of desorption were 1.5 decades off, mostly too high, which only just passes, but is no better than guessing one value for all. The 16 free-energy barriers to a first reaction on metals were 26% off, mostly too low, which misses (rev-vdW-DF2 was 26% off, mostly too low, and misses). The 14 free-energy barriers to a layer's decomposition on metals were 51% off, mostly too high, which misses, and is no better than guessing one value for all (rev-vdW-DF2 was 50% off, and misses). The worst was four times too high, in a perfect layer that left its fragments no free site, and 3 more layers gave no value. The 10 chances that a precursor reacts at a collision were 4.2 decades off, too high in 8, which misses, and is no better than guessing one value for all (rev-vdW-DF2 was 4.0 decades off, too high in 8, and misses). About half of those references are our estimates from the dose that saturates a face, whereas the calculation is for its best site. The 12 chances that H₂ or CH₄ reacts at a collision with a metal were 1.6 decades off, too high in 12, which passes (rev-vdW-DF2 was 1.0 decades off, too high in 10, and passes). The 43 full layers' densities were 27% off, which misses. On metals the outcome was right for 42 of 43 molecules that react on heating, and 18 of 27 that leave whole, which misses. Another 5 of its slowest cases hadn't ended. No rate was checked for a precursor of Mo, Ru or Hf, on a native oxide, or for any precursor on a layer. The Si₃N₄ slab isn't in its lowest form. The values here count from the slab as it was prepared, unless they say otherwise.", "definitions": "Energies are electronic ones, in eV, with no zero-point term. A binding energy, a top and a reaction energy count from the surface and the molecule apart, and are negative where they lie lower. A reaction's top is its highest saddle, or what stands in for one, and its products may lie higher still. Its barrier is that top above the whole molecule's bound state, as it's given. No barrier was searched between that state and the gas or a path's start, so the desorption barrier is taken as the binding's size. A reaction's values are those of the site where its path was followed, and its product may lie lower at another. A table of the fastest reaction's rates takes each method's own fastest at each temperature. A star marks what is bound to the surface, and ·H a molecule or ligand that has taken up a hydrogen.", "rates": {"about": "Rates are by transition-state theory, from each named method's energies on r²SCAN+rVV10's structures, with a value for each temperature. The spread is the range of the methods' logarithms. rev-vdW-DF2 and optB88-vdW are close kin, so their agreement shows little. Gases are ideal, with their translation, rigid rotation, symmetry number and spin. Calculated vibrations are r²SCAN+rVV10's harmonic ones, of the whole molecule and of the surface's light atoms that it engages. A small imaginary one counts as real, and any under 50 cm⁻¹ is raised to that. Estimated vibrations come from a rule of ours, which turns a gas's rigid motions into soft vibrations and is fitted to calculated ones, so their prefactors are only typical ones. On 919 calculated states, most of them outside that fit, it misses the free energy's thermal part by 12% on average (about 13-fold in a rate at 280 °C), and by far more with bulky ligands, so it's shifted to match a like calculated state where there is one. Every site is taken to cover 0.2 nm², to match the calculated one, to ignore its neighbours and to trap each molecule that strikes it while it's empty. Desorption follows from that by detailed balance. “At once” marks a constant over kT/h, about 10¹³ s⁻¹, where this theory fails and no spread is given. A reaction's rate is how fast an unreacted site is converted for good, if that were its only reaction. A product can fall back until its by-product leaves, or until a further step uses it up, which is assumed to take a second. Only the time that a site spends unreacted is counted, so a rate can exceed that step's. The rate includes the wait for a molecule, so it can't exceed the collisions, and methods that all reach that limit may still differ on the barrier. Tunnelling, other conformers and a weakly bound molecule's free gliding are left out, so the spread isn't the whole error. These are single steps on an ideal face, and not rates of growth.", "celsius": [250, 400, 550], "pressures_Pa": {"precursor": 10, "co-reactant": 100}}, "surfaces": {"NH-covered TiN": {"is": "TiN(111), with a full layer of NH in the places of the next N", "note": "The full, ordered layer is an idealised ending.", "work_function_eV": {"r²SCAN+rVV10": 2.49}}, "Si₃N₄": {"is": "amorphous Si₃N₄ with 4.3 NH₂ and 4.3 NH per nm²", "note": "This is one patch of 1.2 nm² of one glass, whose sites differ from each other and from other patches'. Its top has tetrahedra that share an edge, which may be unusually reactive.", "slab's_band_edges_from_the_vacuum_eV": {"r²SCAN+rVV10": {"highest_filled": -4.53, "lowest_empty": -0.76}, "HSE06-D3(BJ)": {"highest_filled": -5.15, "lowest_empty": -0.75}}}}, "precursor_on_the_clean_surfaces": {"Si₃N₄": {"cell": "1.16 nm², 105 atoms before the gas, 1×1 k-points and 570 eV", "whole_molecule": {"held_by": "1 bond between its Mo and the face's N and 4 hydrogen bonds between its F and the face's H", "shortest_distances_Å": {"its Mo to the face's N": 2.32, "its F to the face's H": 2.12}, "bader_charge_of_the_bound_molecule_e": -0.38, "binding_energy_eV": {"r²SCAN+rVV10": -1.23, "rev-vdW-DF2": -0.95, "optB88-vdW": -1.14, "HSE06-D3(BJ)": -1.15, "spread": "0.28 eV (23%)"}, "vibrations": "calculated", "desorption": {"log10_prefactor_per_second_at_400_C": 17.3, "log10_rate_constant_per_second": {"r²SCAN+rVV10": [7.0, 9.3, 10.8], "rev-vdW-DF2": [9.7, 11.4, 12.5], "optB88-vdW": [7.9, 10.0, 11.3], "HSE06-D3(BJ)": [7.8, 9.9, 11.3], "spread": [2.7, 2.1, 1.7]}}}, "fastest_reaction_by_r²SCAN+rVV10_at_400_C": {"equation": "N–H* + MoF₆ → N–MoF₅* + HF", "doubts": ["Some of these results are doubtful; see the notes after them."], "sort": "exchange of its F with the face's N–H", "lengths_at_its_top_Å": {"N–H, parting": 1.43, "Mo–F, parting": 1.9, "Mo–N, forming": 2.2}, "barrier_eV": {"r²SCAN+rVV10": 0.59, "rev-vdW-DF2": 0.58, "optB88-vdW": 0.62, "HSE06-D3(BJ)": 0.6, "spread": "0.04 eV (7%)"}, "reaction_energy_with_the_by_product_in_the_gas_eV": {"r²SCAN+rVV10": -0.37, "rev-vdW-DF2": -0.33, "optB88-vdW": -0.47, "HSE06-D3(BJ)": -0.64, "spread": "0.31 eV (84%)"}, "desorption_barrier_of_the_by_product_eV": {"r²SCAN+rVV10": 0.44, "rev-vdW-DF2": 0.39, "optB88-vdW": 0.44, "HSE06-D3(BJ)": 0.35, "spread": "0.09 eV (20%)"}, "vibrations": "calculated", "log10_prefactor_per_second_at_400_C": 12.1, "notes_on_the_results": {"doubts": ["Another proposed path, which might be lower, came to nothing in DFT."]}}, "other_reactions": [{"equation": "MoF₆ → MoF₅* + F*, opening one of the face's Si–N bonds", "r²SCAN+rVV10": {"reaction_energy_eV": -1.85}, "notes_on_the_results": {"doubts": ["At 400 °C its product mostly falls back."]}}]}}, "co_reactant_on_the_clean_surface": {"NH-covered TiN": {"cell": "0.93 nm², 120 atoms before the gas, 3×3 k-points and 540 eV", "whole_molecule": {"held_by": "no bond or hydrogen bond, going by distances", "shortest_distances_Å": {"its H to the face's H": 2.31}, "bader_charge_of_the_bound_molecule_e": 0.0, "binding_energy_eV": {"r²SCAN+rVV10": -0.06, "rev-vdW-DF2": -0.06, "optB88-vdW": -0.07, "spread": "0.01 eV"}, "vibrations": "calculated", "desorption": {"log10_prefactor_per_second_at_400_C": 12.5, "log10_rate_constant_per_second": {"r²SCAN+rVV10": ["at once", 12.9, 12.8], "rev-vdW-DF2": [13.0, 12.9, 12.8], "optB88-vdW": [12.9, 12.8, 12.7], "spread": [null, 0.1, 0.1]}}}, "reactions": "None was found, of the sorts that are searched."}}, "co_reactant_on_what_the_precursor_leaves_at_250_C": {"Si₃N₄": {"the_fragment": "It's the product of N–H* + MoF₆ → N–MoF₅* + HF. The fragment is taken as given. By r²SCAN+rVV10 at 250 °C and 10 Pa it forms at 10^4.0 s⁻¹ for each site. That first reaction has doubts of its own. An atom that is called the face's may be the fragment's.", "cell": "1.16 nm², 110 atoms before the gas, 1×1 k-points and 570 eV", "whole_molecule": {"held_by": "no bond or hydrogen bond, going by distances", "shortest_distances_Å": {"its H to the face's Si": 3.14}, "bader_charge_of_the_bound_molecule_e": 0.0, "binding_energy_eV": {"r²SCAN+rVV10": -0.08, "rev-vdW-DF2": -0.09, "optB88-vdW": -0.11, "HSE06-D3(BJ)": -0.1, "spread": "0.03 eV"}, "vibrations": "calculated", "desorption": {"log10_prefactor_per_second_at_400_C": 12.4, "log10_rate_constant_per_second": {"r²SCAN+rVV10": [12.7, 12.6, 12.6], "rev-vdW-DF2": [12.6, 12.6, 12.5], "optB88-vdW": [12.4, 12.4, 12.4], "HSE06-D3(BJ)": [12.5, 12.5, 12.4], "spread": [0.3, 0.2, 0.2]}}}, "fastest_reaction_by_r²SCAN+rVV10_at_400_C": {"equation": "MoF₅* + H₂ → MoHF₄* + HF", "doubts": ["Some of these results are doubtful; see the notes after them."], "sort": "transfer of its hydrogen to the fragment's F", "lengths_at_its_top_Å": {"H–H, parting": 2.05, "Mo–F, parting": 3.18, "Mo–H, forming": 1.65}, "barrier_eV": {"r²SCAN+rVV10": 0.89, "rev-vdW-DF2": 0.95, "optB88-vdW": 1.01, "HSE06-D3(BJ)": 0.98, "spread": "0.12 eV (13%)"}, "top_eV": {"r²SCAN+rVV10": 0.81, "rev-vdW-DF2": 0.86, "optB88-vdW": 0.9, "HSE06-D3(BJ)": 0.88, "spread": "0.09 eV (11%)"}, "reaction_energy_with_the_by_product_in_the_gas_eV": {"r²SCAN+rVV10": 1.25, "rev-vdW-DF2": 1.23, "optB88-vdW": 1.31, "HSE06-D3(BJ)": 0.86, "spread": "0.45 eV (36%)"}, "the_same_with_the_product_settled_to_a_lower_form_which_the_rates_do_not_use_eV": {"r²SCAN+rVV10": 1.02, "rev-vdW-DF2": 0.99, "optB88-vdW": 1.09, "HSE06-D3(BJ)": 0.54, "spread": "0.55 eV (54%)"}, "desorption_barrier_of_the_by_product_eV": {"r²SCAN+rVV10": 0.64, "rev-vdW-DF2": 0.59, "optB88-vdW": 0.63, "HSE06-D3(BJ)": 0.6, "spread": "0.05 eV (8%)"}, "vibrations": "calculated", "log10_prefactor_per_second_at_400_C": 9.0, "notes_on_the_results": {"doubts": ["Its saddle is very loose, or another motion's."]}}, "log10_rate_of_the_fastest_reaction_per_site_per_second": {"r²SCAN+rVV10": [-6.8, -4.6, -3.3], "rev-vdW-DF2": [-7.2, -5.0, -3.6], "optB88-vdW": [-7.6, -5.2, -3.8], "HSE06-D3(BJ)": [-7.3, -5.1, -3.7], "spread": [0.8, 0.6, 0.5]}}}, "run_times": {"about": "Measured hours of all the calculations that this pair draws on, most of which other records share. A card is a GPU.", "programs": ["dft", "dft", "PET-MAD-S 1.6.0", "simple-dftd3 1.7"], "r²SCAN+rVV10": {"core_hours": 1250.68}, "rev-vdW-DF2": {"core_hours": 42.68}, "optB88-vdW": {"core_hours": 37.9}, "HSE06-D3(BJ)": {"core_hours": 2.89, "card_hours": 0.09}, "searches, and other runs": {"core_hours": 163.45, "card_hours": 0.1}}}